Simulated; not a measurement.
{"formula": "MnHP2O7", "space_group": "P2_1/c", "property": "band gap", "method": {"name": "HSE06, without phonons or spin–orbit coupling", "program": "dft", "known_error": "In our tests on 44 magnetic insulators of 3d metals, HSE06 missed the measured gap, mostly an edge of absorption, by 0.7 eV on average, and was usually too wide."}, "notes": ["Whether the gap is direct is judged in the zone of the magnetic cell, which is twice as large as the crystal's primitive cell and folds its bands.", "Excitations within a partly filled d shell can absorb light far below this gap.", "The remaining notes are on the crystal's structure and ground state.", "r²SCAN+U can choose the wrong magnetic order, or give one to a crystal that really has none."], "structure": {"cell": {"a": 4.943, "b": 12.65, "c": 8.598, "beta": 113.48}, "sites": [["Mn", "4e", 0.133, 0.1265, 0.0059], ["H", "4e", 0.4835, 0.1708, 0.609], ["P", "4e", 0.1777, 0.6762, 0.2415], ["P", "4e", 0.4024, 0.0377, 0.7516], ["O", "4e", 0.0762, 0.1499, 0.2084], ["O", "4e", 0.0915, 0.7486, 0.5929], ["O", "4e", 0.1904, 0.0999, 0.8035], ["O", "4e", 0.254, 0.5694, 0.1652], ["O", "4e", 0.3065, 0.5123, 0.5974], ["O", "4e", 0.4534, 0.0916, 0.6063], ["O", "4e", 0.4586, 0.709, 0.388]], "relaxed_in": "r²SCAN+U (U = 1.7 eV on Mn)", "starting_structure": "a measured one from the Crystallography Open Database"}, "values": {"band_gap_eV": 3.76, "gap_type": "direct", "least_direct_gap_eV": 3.76, "sizes_of_the_largest_moments_within_atomic_spheres_μB": {"Mn": 3.31}}, "ground_state": {"method": "r²SCAN+U", "program": "dft", "energy_above_hull_meV_per_atom": 0, "band_gap_eV": 2.16, "magnetic_order": "antiferromagnetic"}, "run_times": {"this_property": ["HSE06 single point with band energies (88 atoms, 4 k-points, bands at 7 k-points, spin-polarised): 3.4 min on 32 vCPUs (Intel Xeon)."]}}